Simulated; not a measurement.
{"formula": "MnB4", "space_group": "P2_1/c", "property": "the elastic constants, and the bulk, shear and Young's moduli", "method": {"name": "small strains, starting from the crystal as relaxed in RPBE", "program": "our DFT code", "run_in": "RPBE", "as_run": ["Our DFT code strained the relaxed crystal, in RPBE."], "in_general": "The cell is strained slightly along each independent direction, its atoms are relaxed, and the elastic constants are read from the stresses, in the ground state's own method and magnetic order. The moduli are Hill's means for a dense polycrystal at 0 K. They say how a perfect crystal gives at first, and nothing of when it yields or breaks. Our DFT code, VASP or ABINIT gives the forces and stresses, and our own scripts fit the constants to them. Outside our DFT code they also relax the atoms, and they correct VASP's stress for its cutoff."}, "notes": ["Our DFT code strained the relaxed crystal, in RPBE."], "structure": {"cell": {"a": 5.468, "b": 5.378, "c": 5.501, "beta": 114.78}, "sites": [["Mn", "4e", 0.2293, 0.0004, 0.2229], ["B", "4e", 0.1358, 0.686, 0.3615], ["B", "4e", 0.1704, 0.1311, 0.825], ["B", "4e", 0.3375, 0.631, 0.1576], ["B", "4e", 0.3702, 0.1804, 0.6256]], "relaxed_in": "RPBE", "starting_structure": "a calculated one from the Materials Project"}, "values": {"bulk_modulus_in_GPa": 263, "shear_modulus_in_GPa": 233, "Young's_modulus_in_GPa": 539}, "notes_on_the_results": {"notes": ["Elastic constants in GPa (atoms relaxed under strains of about 2%, x along a and y in the plane of a and b): C₁₁ = 503, C₁₂ = 82.7, C₁₃ = 96.4, C₂₂ = 860, C₂₃ = 96.7, C₃₃ = 514, C₄₄ = 229, C₅₅ = 202, C₆₆ = 223, C₁₅ = 13.5, C₂₅ = 0.9, C₃₅ = −9.0, C₄₆ = −4.5.", "A polycrystal, by Hill's mean: bulk modulus 263 GPa, shear modulus 233 GPa, Young's modulus 539 GPa, Poisson's ratio 0.16."]}, "run_times": {"this_calculation": ["Our DFT code, RPBE relaxation in a fixed cell for the elastic constants, 8 runs (20 atoms, 2,028 k-points): from 62 s to 3.0 min (both of those: 6 steps) on 16 vCPUs (AMD EPYC), summing to 17 min."]}}